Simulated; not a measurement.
{"formula": "Fe7PtN2", "space_group": "Fm-3m", "property": "magnetic ground state among collinear orders", "method": {"name": "r²SCAN", "program": "dft", "known_error": "On metals of V to Ni other than oxides and halides in our tests, it told rightly whether a magnet has a net moment or is an antiferromagnet in 82 of 96, made strong magnets' net moments 14% too large on average, and gave moments to 13 of 22 that have no magnetic order. Its competing phases and elements may have used any of our builds. Put on one zero, their energies agreed within 0.13 meV per atom in nine of ten, but about one magnetic run in fifty ended in another state."}, "notes": ["The moments are spins alone, and a site's is that within a sphere whose radius is about 0.4 of its atom's shortest bond.", "A label such as Fe1 counts that element's sites, in the structure's order.", "The values with spin–orbit coupling rest on a further run, with no atom moved and the spins started along c. All the others leave it out.", "Moments that are too large can reverse the polarisation's sign, as they do in iron.", "In our tests r²SCAN made most magnetic metals' net moments too large, a few by over half. A weak moment can be several times too large, and even a large one may not be real."], "caution": "Some of these results are doubtful; see the notes after them.", "structure": {"cell": {"a": 7.642}, "sites": [["Fe", "4a", 0, 0, 0], ["Fe", "24d", 0, 0.25, 0.25], ["Pt", "4b", 0.5, 0.5, 0.5], ["N", "8c", 0.25, 0.25, 0.25]], "relaxed_in": "r²SCAN", "starting_structure": "a calculated one, made by putting other elements into a structure from the Materials Project or the Crystallography Open Database and relaxing it with the learned potential PET-OMat"}, "values": {"magnetic_order": "ferromagnetic", "kind_of_order_is_decided_in_this_method": true, "net_moment_μB_per_formula_unit": 19.49, "magnetisation_T": 2.04, "site_moments_μB": {"Fe1": 3.12, "Fe2": 2.57, "Pt": 0.37, "N": 0.06}, "spin_polarisation_at_fermi_level_percent": -46, "with_spin_orbit": {"sizes_of_spin_moments_μB": {"Fe": {"from": 2.58, "to": 3.12}, "Pt": 0.39}, "net_spin_moment_μB_per_formula_unit": 19.64}, "without_it_on_the_same_k_points": {"sizes_of_spin_moments_μB": {"Fe": {"from": 2.59, "to": 3.12}, "Pt": 0.4}, "net_spin_moment_μB_per_formula_unit": 19.7}, "list_of_orders": [{"order": "parallel spins", "energy_meV_per_magnetic_atom": 0}, {"order": "spins opposed in 1/4 of the Fe1–Fe2 pairs at 2.70 Å, 1/4 of the Fe2–Fe2 pairs at 2.70 Å and half of the bridged Fe2–Fe2 pairs at 3.82 Å", "energy_meV_per_magnetic_atom": 125}, {"order": "spins opposed in 1/3 of the Fe1–Fe2 pairs at 2.70 Å, 2/3 of the Fe2–Fe2 pairs at 2.70 Å and none of the bridged Fe2–Fe2 pairs at 3.82 Å", "energy_meV_per_magnetic_atom": 151}, {"order": "spins opposed in half of the Fe1–Fe2 pairs at 2.70 Å, half of the Fe2–Fe2 pairs at 2.70 Å and all of the bridged Fe2–Fe2 pairs at 3.82 Å", "energy_meV_per_magnetic_atom": 188}]}, "ground_state": {"method": "r²SCAN", "program": "dft", "energy_above_hull_meV_per_atom": 11}, "notes_on_the_results": {"notes": ["By their coarse meshes of k-points, the list's energies can be several meV off.", "The polarisation is averaged over about 0.1 eV, and is negative since it favours the minority spin.", "The pairs that N bridges at over 140° are Fe–N–Fe at 3.82 Å (180°).", "This is the lowest state found from 12 collinear starts. The list's distances and energies, per Fe, are from rougher runs with fewer k-points, on the structure relaxed from parallel spins. With the two compared states relaxed and with the full k-points, the best other state lies 94 meV per Fe higher. The list leaves out further states, from +170 up."]}}